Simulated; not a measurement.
{"film": "amorphous GeO₂", "guest": "Ta", "charge": "+1", "method": "Plane-wave PAW DFT in our DFT code, at Γ, in fixed periodic cells with one added atom of the guest. Many starts were proposed by a learned potential, and r²SCAN found every structure here, with a cutoff of 330 eV, coarse grids and a held total spin. Energies are single points at those structures, with a free spin and the program's search for lower electronic states, in r²SCAN, r²SCAN+rVV10 and PBEsol at 570 eV, and in HSE06 and DD-PBE0 at 510 eV. (The cutoffs are smooth, and the program's warnings quote their upper ends, 10% higher.) Another method may prefer another site, spin or path than r²SCAN's. DD-PBE0 is PBE0 with 1/ε∞ of exact exchange, here 0.4. A full shell with a wide gap was tested for a magnetic state only in r²SCAN. There is no spin–orbit coupling, and no thermal or zero-point term. A cell's highest filled and lowest empty Kohn–Sham levels are given where they lie at the guest, shifted for its images, which can put them outside the gap.", "cells": "The film is modelled by 6 periodic cells, with no surface, which were chosen from 11 for a low energy and a wide gap. First the learned potential PET-MAD-S 1.6 quenched them from the melt at a median rate of about 60 K/ps, with springs to keep hot anions from pairing. r²SCAN, in an earlier build of our DFT code, then aged each by keeping whichever of over 100 local disturbances lowered it, and r²SCAN+rVV10 relaxed it to zero stress. This record uses 2 of them.", "check_against_measurements": "This film and charge haven't been checked. In the method's main check, which it missed, singly charged ions' barriers in SiO₂ and As₂Se₃ were about a quarter too low. Six looser comparisons were from 56% too low to 31% too high, and four disputed or doubtful measurements were missed by factors of 2 to 9.", "known_errors": "Cells' barriers scatter by a median 21% of their mean. A missed chain leaves a barrier too high, and a missed site too low. Searched twice as hard from another seed, 11 barriers under 2.8 eV moved by a mean of 7% (37% at worst). Higher ones are usually too high: 11 moved by a mean of 12% (39% at worst), mostly downwards. The RPA, at r²SCAN's structures, differed from 113 full shells' barriers by a mean of 4%, and VASP's r²SCAN from 14 barriers by 1%. In cells four times as large, 9 barriers at charge +1 moved by a mean of 1.4%, and 3 other saddles weren't found again. Real films have rarer and deeper traps, and other defects, than a few small cells do.", "film_alone": {"atoms_in_a_cell": {"Ge": 36, "O": 72}, "density_g_per_cm3": 3.45, "r²SCAN_permittivity_at_Γ_as_a_median_of_three_cells": {"static": 5.12, "optical": 2.5}, "gap_at_Γ_eV": {"r²SCAN": 4.08, "r²SCAN+rVV10": 4.04, "PBEsol": 3.39, "HSE06": 5.33, "DD-PBE0": 7.73}}, "definitions": "A cell's barrier is the highest top on the lowest chain of hops found that takes the guest from its lowest site to a site at least 10 Å away, and counts from the lowest site. The search, in r²SCAN, pulled the guest from the low sites in many directions, ran elastic bands between some of them, converged the saddles that mattered, and relaxed to both sides of each. The other methods were run only at the first site and r²SCAN's one or two highest tops, so they can miss their own highest. It's that atom's own barrier, with no field and no other defect. The charge is the whole cell's, and the barrier has no correction for its images. The film's strain energy is that of its atoms as they stand, with the guest taken away, over the untouched film. Its lasting change compares the last site with the first, each emptied and relaxed. Two of the film's atoms count as bonded up to 0.33 Å over their covalent radii's sum, unless both are Si, Ge, B or P and they share two or more N, O or C neighbours. A bond is listed as broken or made only if their distance also changes by over 0.5 Å, and a metal's contacts with metals, Si or Ge aren't listed.", "this_charge's_mean_energy_over_the_stablest_at_mid-gap_eV": {"r²SCAN": 0.0, "HSE06": 0.0}, "mean_barrier_eV": {"r²SCAN": 7.3, "r²SCAN+rVV10": 7.3, "PBEsol": 6.62, "HSE06": 7.49, "DD-PBE0": 8.08}, "methods_spread_percent_of_r²SCAN's": 20, "methods_agree_on_the_cells'_order": true, "rates": {"about": "log₁₀ of the rate a second of such a move, from each method's mean barrier, with an assumed prefactor of 10¹³ a second, no field, and the film and the charge unchanged. An error of 0.2 eV is 1.5 powers of ten at 400 °C.", "100 °C": {"r²SCAN": -85.6, "r²SCAN+rVV10": -85.6, "PBEsol": -76.4, "HSE06": -88.2, "DD-PBE0": -96.1, "r²SCAN's_slowest_and_fastest_cells": [-92.8, -78.4]}, "400 °C": {"r²SCAN": -41.7, "r²SCAN+rVV10": -41.7, "PBEsol": -36.6, "HSE06": -43.1, "DD-PBE0": -47.5, "r²SCAN's_slowest_and_fastest_cells": [-45.7, -37.7]}}, "by_cell": {"cell 1": {"search": "183 pulls (58 of them drawing together atoms of the film that had lost a bond) and 2 bands met 186 sites and 7 converged saddles, in 10,928 force calls, of which the last 8,016 gained little or nothing.", "barrier_eV": {"r²SCAN": 6.77, "r²SCAN+rVV10": 6.79, "PBEsol": 6.18, "HSE06": 6.86, "DD-PBE0": 7.32}, "r²SCAN": {"lowest_site": {"film's_bonds_changed": {"broken": {"Ge–O": 7}, "made": {"Ge–O": 3}}, "neighbours_Å": "O 1.83, O 1.93, O 1.93, O 1.94, O 1.98", "guest's_Bader_charge_e": 3.01, "cell's_moment_μB": 0, "highest_filled_level": {"over_the_film's_valence_edge_eV": 0.5, "share_on_the_guest": 0.01}, "film's_strain_energy_eV": 14.48, "atoms_within_3.6_Å_of_the_guest_xyz": "O 0.84 1.38 -0.85; O -1.78 0.40 -0.62; O 1.44 -0.91 0.92; O 0.11 -1.39 -1.35; O -0.61 0.56 1.80; Ge -1.14 -2.46 -1.88; Ge 0.89 1.60 -2.74; Ge -2.02 1.29 2.48; O -2.05 -2.74 -0.41; Ge 2.73 -0.77 2.02; Ge -3.44 0.66 -0.15"}, "highest_top": {"distance_from_the_lowest_site_Å": 4.7, "film's_bonds_changed_since_then": {"broken": {"Ge–O": 5}, "made": {"Ge–O": 6}}, "neighbours_Å": "O 1.80, O 1.81, O 1.82, O 2.06", "guest's_Bader_charge_e": 2.91, "cell's_moment_μB": 0, "lowest_empty_level": {"over_the_film's_valence_edge_eV": 2.35, "share_on_the_guest": 0.49}, "film's_strain_energy_eV": 16.08, "atoms_within_3.6_Å_of_the_guest_xyz": "O 0.61 1.51 -0.76; O 1.16 -1.36 -0.27; O 0.24 0.38 1.77; O -1.35 0.26 -1.54; Ge -0.52 1.88 -2.16; Ge 1.51 1.20 2.76; Ge 2.58 -1.92 -1.27"}, "hops": [{"top_eV": 1.62, "neighbours_at_the_top_Å": "O 1.80, O 1.86, O 1.89, O 2.01, O 2.30, O 2.73", "next_site_eV": 0.36, "neighbours_there_Å": "O 1.85, O 1.86, O 1.97, O 1.97, O 2.10, O 2.31", "guest_moves_Å": 1.8, "film's_largest_move_Å": 2.9}, {"top_eV": 5.86, "top_is": "the highest point of a pull or a band, as no saddle converged", "neighbours_at_the_top_Å": "O 1.82, O 1.86, O 1.87, O 2.07, Ge 3.42", "next_site_eV": 2.81, "neighbours_there_Å": "O 1.80, O 1.82, O 1.84, O 2.04", "guest_moves_Å": 2.6, "film's_largest_move_Å": 3.3, "lesser_sites_passed": 1}, {"top_eV": 6.77, "top_is": "the highest point of a pull or a band, as no saddle converged", "neighbours_at_the_top_Å": "O 1.80, O 1.81, O 1.82, O 2.06", "next_site_eV": 3.98, "neighbours_there_Å": "O 1.83, O 1.85, O 1.86, O 1.87", "guest_moves_Å": 1.1, "film's_largest_move_Å": 1.9}, {"top_eV": 5.68, "neighbours_at_the_top_Å": "O 1.79, O 1.85, O 1.89, O 2.13, O 2.19", "next_site_eV": 3.0, "neighbours_there_Å": "O 1.84, O 1.85, O 1.87, O 1.88, O 2.59", "guest_moves_Å": 1.9, "film's_largest_move_Å": 2.1, "lesser_sites_passed": 4}, {"top_eV": 5.04, "neighbours_at_the_top_Å": "O 1.85, O 1.87, O 1.91, O 2.08, O 2.23, O 2.66", "next_site_eV": 2.8, "neighbours_there_Å": "O 1.88, O 1.88, O 1.88, O 2.04, O 2.25, O 2.31", "guest_moves_Å": 1.5, "film's_largest_move_Å": 2.1, "lesser_sites_passed": 4}, {"top_eV": 6.51, "top_is": "the highest point of a pull or a band, as no saddle converged", "neighbours_at_the_top_Å": "O 1.71, O 1.83, O 2.11, O 2.12, O 2.40, O 2.91", "next_site_eV": 3.97, "neighbours_there_Å": "O 1.74, O 1.89, O 1.97, O 2.20, O 2.30, O 2.31, O 2.90", "guest_moves_Å": 3.5, "film's_largest_move_Å": 4.3, "lesser_sites_passed": 1}], "film's_bonds_changed_at_the_end": {"broken": {"Ge–O": 11}, "made": {"Ge–O": 15}}, "lasting_change_in_the_film_eV": 5.76}}, "cell 2": {"search": "257 pulls (96 of them drawing together atoms of the film that had lost a bond) and 5 bands met 214 sites and 6 converged saddles, in 15,914 force calls, of which the last 8,136 gained little or nothing.", "barrier_eV": {"r²SCAN": 7.84, "r²SCAN+rVV10": 7.81, "PBEsol": 7.07, "HSE06": 8.12, "DD-PBE0": 8.84}, "r²SCAN": {"lowest_site": {"film's_bonds_changed": {"broken": {"Ge–O": 5}, "made": {"Ge–O": 2}}, "neighbours_Å": "O 1.88, O 1.91, O 1.91, O 1.99, O 2.09, O 2.18", "guest's_Bader_charge_e": 3.06, "cell's_moment_μB": 0, "film's_strain_energy_eV": 13.19, "atoms_within_3.6_Å_of_the_guest_xyz": "O 0.36 -1.79 -0.48; O -0.34 -0.28 1.86; O 1.88 0.26 0.26; O 0.08 0.77 -1.84; O -1.97 -0.42 -0.53; O -0.75 2.03 0.27; Ge 0.57 -1.21 3.03; Ge 1.06 0.15 -3.15; Ge 0.30 -2.69 -1.99; Ge 3.03 -0.50 1.36; Ge -2.32 -1.41 -1.98; Ge -0.14 3.24 -1.28; Ge -1.64 2.57 1.71"}, "highest_top": {"distance_from_the_lowest_site_Å": 8.4, "film's_bonds_changed_since_then": {"broken": {"Ge–O": 17}, "made": {"Ge–O": 18}}, "neighbours_Å": "O 1.80, O 1.83, O 1.90, O 1.96", "guest's_Bader_charge_e": 2.93, "cell's_moment_μB": 0, "film's_strain_energy_eV": 17.32, "atoms_within_3.6_Å_of_the_guest_xyz": "O 1.65 -0.48 0.52; O -1.22 -0.99 0.94; O -0.29 0.06 -1.88; O -0.05 1.96 0.01; Ge 0.62 2.39 -1.63; O 2.11 1.59 -1.46; O -2.11 1.79 1.83; Ge -1.65 3.05 0.67; O 0.75 -3.43 0.75; Ge -1.61 -0.11 -3.21; Ge -2.20 -2.16 1.84; Ge 2.34 -2.54 1.01"}, "hops": [{"top_eV": 3.34, "top_is": "the highest point of a pull or a band, as no saddle converged", "neighbours_at_the_top_Å": "O 1.84, O 1.86, O 1.88, O 1.98, O 2.08", "next_site_eV": 0.29, "neighbours_there_Å": "O 1.86, O 1.89, O 1.94, O 1.96, O 2.13, O 2.16", "guest_moves_Å": 0.3, "film's_largest_move_Å": 2.8, "lesser_sites_passed": 2}, {"top_eV": 6.43, "neighbours_at_the_top_Å": "O 1.71, O 1.85, O 1.90, O 2.37, O 2.39", "next_site_eV": 3.21, "neighbours_there_Å": "O 1.72, O 1.86, O 1.87, O 2.05", "guest_moves_Å": 3.4, "film's_largest_move_Å": 5.0, "lesser_sites_passed": 9}, {"top_eV": 7.2, "top_is": "the highest point of a pull or a band, as no saddle converged", "neighbours_at_the_top_Å": "O 1.71, O 1.88, O 2.25, O 2.27, O 2.42", "next_site_eV": 3.11, "neighbours_there_Å": "O 1.76, O 1.92, O 1.92, O 1.92, O 2.39", "guest_moves_Å": 3.4, "film's_largest_move_Å": 2.6, "lesser_sites_passed": 3}, {"top_eV": 6.08, "top_is": "the highest point of a pull or a band, as no saddle converged", "neighbours_at_the_top_Å": "O 1.72, O 1.85, O 1.87, O 2.11, O 2.75", "next_site_eV": 2.47, "neighbours_there_Å": "O 1.75, O 1.88, O 1.89, O 2.08, O 2.26", "guest_moves_Å": 1.4, "film's_largest_move_Å": 2.8}, {"top_eV": 6.6, "top_is": "the highest point of a pull or a band, as no saddle converged", "neighbours_at_the_top_Å": "O 1.75, O 1.90, O 2.00, O 2.09, O 2.21", "next_site_eV": 3.39, "neighbours_there_Å": "O 1.79, O 1.88, O 1.88, O 1.98, O 2.33", "guest_moves_Å": 1.4, "film's_largest_move_Å": 1.5}, {"top_eV": 7.84, "top_is": "the highest point of a pull or a band, as no saddle converged", "neighbours_at_the_top_Å": "O 1.80, O 1.83, O 1.90, O 1.96", "next_site_eV": 1.91, "neighbours_there_Å": "O 1.86, O 1.86, O 1.91, O 1.96, O 2.03, O 2.81", "guest_moves_Å": 2.4, "film's_largest_move_Å": 3.1, "lesser_sites_passed": 5}], "film's_bonds_changed_at_the_end": {"broken": {"Ge–O": 22}, "made": {"Ge–O": 22}}, "lasting_change_in_the_film_eV": 4.07}}}, "doubts": ["Some of these results are doubtful; see the notes after them."], "notes_on_the_results": {"doubts": ["At the highest top in cell 1, in PBEsol, an electron lies in the film, away from the guest.", "The highest top in cell 1 is the highest point of a pull or a band, as no saddle converged, so it's rough.", "In cell 1 the guest leaves the film damaged, so a lower way probably exists, which may be a collective one.", "The highest top in cell 2 is the highest point of a pull or a band, as no saddle converged, so it's rough.", "In cell 2 the guest leaves the film damaged, so a lower way probably exists, which may be a collective one."]}, "run_times": ["further relaxations at one charge, in r²SCAN at the searches' cutoff, in our DFT code, 2 runs (109 atoms): 108 to 119 s each on one H100.", "a stretch of the search for hops, in r²SCAN at the searches' cutoff, in our DFT code, 4 runs (109 atoms): 356 to 1,437 s each on one H100.", "searches for saddles and their ends with a learned potential, and not DFT, 4 runs (109 atoms): 786 to 966 s each on one shared H100.", "single points in r²SCAN, with the search for lower states, in our DFT code, 8 runs (108 to 109 atoms): 232 to 2,155 s each on 8 vCPUs (AMD EPYC 9755).", "single points in r²SCAN, then r²SCAN+rVV10, then PBEsol, with the search for lower states, in our DFT code, 4 runs (109 atoms): 252 to 344 s each on 8 vCPUs (AMD EPYC 9755).", "single points in HSE06, then DD-PBE0, with the search for lower states, in our DFT code, 4 runs (109 atoms): 31 to 46 s each on one H100.", "relaxations of the film with the guest taken out, in r²SCAN at the searches' cutoff, in our DFT code, 2 runs (108 atoms): 1,366 to 2,145 s each on 4 vCPUs (AMD EPYC 9755)."]}